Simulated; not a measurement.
{"series": "The ions of Ti(NH2)₃₋ₙ(NMe2)ₙ, in the gas", "what_changes": "the number of NH2 ligands that NMe2 replaces, n", "about": "These values are gathered from the members' own records, and the series may have further members that aren't given here. A pair of members is compared in the methods that have both. The methods disagree on it if two put it in opposite orders, each by more than any stated margin, and it's otherwise too close to tell if one is within that margin. Signs are counted likewise. A percentage is null where the mean size is within the margin. Agreement between methods doesn't show that they're right.", "quantities": [{"quantity": "the vertical ionisation energy, in eV", "methods_and_checks": ["Single points in PySCF, in a triple-zeta basis with diffuse functions (quadruple zeta for CCSD(T)), on ωB97X-D3(BJ) structures, with a shared spin–orbit shift and, unless the value is vertical, zero-point energy. A member may never have been made. The check that follows covers only the members that are marked as within it. On 24 measured vertical ionisation energies of transition metals' compounds (d⁰ and d¹⁰ halides and oxides, metallocenes and two carbonyls), ωB97M-V is off by a mean of 0.22 eV (2.3%), which passes the limit of 5% that was set beforehand, as do its trends."], "members": [{"member": "Ti(NH2)3", "ωB97M-V": 6.68, "PBE0-D3(BJ)": 6.55, "r²SCAN-D4": 6.3, "B2GP-PLYP-D3(BJ)": 6.35, "CCSD(T)": 6.48}, {"member": "Ti(NH2)2(NMe2)", "ωB97M-V": 6.34, "PBE0-D3(BJ)": 6.19, "r²SCAN-D4": 5.95, "B2GP-PLYP-D3(BJ)": 5.93, "CCSD(T)": 6.08}, {"member": "Ti(NH2)(NMe2)2", "ωB97M-V": 6.12, "PBE0-D3(BJ)": 5.94, "r²SCAN-D4": 5.72, "B2GP-PLYP-D3(BJ)": 5.64}, {"member": "Ti(NMe2)3", "ωB97M-V": 6.0, "PBE0-D3(BJ)": 5.81, "r²SCAN-D4": 5.59, "B2GP-PLYP-D3(BJ)": 5.48}], "agreement": {"margin": 0.05, "all methods": {"on_each_member's_sign": {"agree": 4, "disagree": 0}, "on_each_pair's_order": {"agree": 6, "disagree": 0}}, "PBE0-D3(BJ) against ωB97M-V": {"on_each_member's_sign": {"agree": 4, "disagree": 0}, "on_each_pair's_order": {"agree": 6, "disagree": 0}, "mean_difference": -0.162, "mean_absolute_difference_as_percent_of_the_mean_size": 2.6, "mean_absolute_difference_in_changes_between_members_as_percent_of_their_mean_size": 9.3}, "r²SCAN-D4 against ωB97M-V": {"on_each_member's_sign": {"agree": 4, "disagree": 0}, "on_each_pair's_order": {"agree": 6, "disagree": 0}, "mean_difference": -0.395, "mean_absolute_difference_as_percent_of_the_mean_size": 6.3, "mean_absolute_difference_in_changes_between_members_as_percent_of_their_mean_size": 4.4}, "B2GP-PLYP-D3(BJ) against ωB97M-V": {"on_each_member's_sign": {"agree": 4, "disagree": 0}, "on_each_pair's_order": {"agree": 6, "disagree": 0}, "mean_difference": -0.435, "mean_absolute_difference_as_percent_of_the_mean_size": 6.9, "mean_absolute_difference_in_changes_between_members_as_percent_of_their_mean_size": 28.3}, "CCSD(T) against ωB97M-V": {"on_each_member's_sign": {"agree": 2, "disagree": 0}, "on_each_pair's_order": {"agree": 1, "disagree": 0}, "mean_difference": -0.23, "mean_absolute_difference_as_percent_of_the_mean_size": 3.5, "mean_absolute_difference_in_changes_between_members_as_percent_of_their_mean_size": 17.6}}}, {"quantity": "the adiabatic ionisation energy, in eV", "methods_and_checks": ["Single points in PySCF, in a triple-zeta basis with diffuse functions (quadruple zeta for CCSD(T)), on ωB97X-D3(BJ) structures, with a shared spin–orbit shift and, unless the value is vertical, zero-point energy. A member may never have been made. Each ion has the lowest form that any start reached. Other isomers weren't searched for, and may lie lower. The check that follows covers only the members that are marked as within it. On 23 measured adiabatic ionisation energies of transition metals' compounds (small oxides, carbonyls, Cp compounds and three monofluorides), ωB97M-V is off by a mean of 0.22 eV (2.9%), which passes the limit of 5% that was set beforehand, as do its trends."], "members": [{"member": "Ti(NH2)3", "ωB97M-V": 6.49, "PBE0-D3(BJ)": 6.37, "r²SCAN-D4": 6.19, "B2GP-PLYP-D3(BJ)": 6.26, "CCSD(T)": 6.39}, {"member": "Ti(NH2)2(NMe2)", "ωB97M-V": 6.17, "PBE0-D3(BJ)": 6.04, "r²SCAN-D4": 5.87, "B2GP-PLYP-D3(BJ)": 5.86, "CCSD(T)": 6.01}, {"member": "Ti(NH2)(NMe2)2", "ωB97M-V": 5.94, "PBE0-D3(BJ)": 5.81, "r²SCAN-D4": 5.65, "B2GP-PLYP-D3(BJ)": 5.57}, {"member": "Ti(NMe2)3", "ωB97M-V": 5.76, "PBE0-D3(BJ)": 5.6, "r²SCAN-D4": 5.4, "B2GP-PLYP-D3(BJ)": 5.3}], "agreement": {"margin": 0.05, "all methods": {"on_each_member's_sign": {"agree": 4, "disagree": 0}, "on_each_pair's_order": {"agree": 6, "disagree": 0}}, "PBE0-D3(BJ) against ωB97M-V": {"on_each_member's_sign": {"agree": 4, "disagree": 0}, "on_each_pair's_order": {"agree": 6, "disagree": 0}, "mean_difference": -0.135, "mean_absolute_difference_as_percent_of_the_mean_size": 2.2, "mean_absolute_difference_in_changes_between_members_as_percent_of_their_mean_size": 5.0}, "r²SCAN-D4 against ωB97M-V": {"on_each_member's_sign": {"agree": 4, "disagree": 0}, "on_each_pair's_order": {"agree": 6, "disagree": 0}, "mean_difference": -0.312, "mean_absolute_difference_as_percent_of_the_mean_size": 5.1, "mean_absolute_difference_in_changes_between_members_as_percent_of_their_mean_size": 8.7}, "B2GP-PLYP-D3(BJ) against ωB97M-V": {"on_each_member's_sign": {"agree": 4, "disagree": 0}, "on_each_pair's_order": {"agree": 6, "disagree": 0}, "mean_difference": -0.343, "mean_absolute_difference_as_percent_of_the_mean_size": 5.6, "mean_absolute_difference_in_changes_between_members_as_percent_of_their_mean_size": 31.0}, "CCSD(T) against ωB97M-V": {"on_each_member's_sign": {"agree": 2, "disagree": 0}, "on_each_pair's_order": {"agree": 1, "disagree": 0}, "mean_difference": -0.13, "mean_absolute_difference_as_percent_of_the_mean_size": 2.1, "mean_absolute_difference_in_changes_between_members_as_percent_of_their_mean_size": 18.7}}}, {"quantity": "the adiabatic electron affinity, in eV", "methods_and_checks": ["Single points in PySCF, in a triple-zeta basis with diffuse functions (quadruple zeta for CCSD(T)), on ωB97X-D3(BJ) structures, with a shared spin–orbit shift and, unless the value is vertical, zero-point energy. A member may never have been made. Each ion has the lowest form that any start reached. Other isomers weren't searched for, and may lie lower. The check that follows covers only the members that are marked as within it. On 36 measured adiabatic electron affinities of transition metals' compounds (mostly oxides and carbonyls, with only two halides), ωB97M-V is off by a mean of 0.20 eV (9.8%), which passes the limit of 12% that was set beforehand, as do its trends."], "members": [{"member": "Ti(NH2)3", "note": "In ωB97M-V the anion lies above the neutral and a free electron, so it's at best metastable. The methods disagree on the spin of Ti(NH2)3⁻: the triplet is lower in PBE0-D3(BJ) and B2GP-PLYP-D3(BJ), by up to 0.10 eV. The relaxed Ti(NH2)3⁻ is taken as the singlet in every method. Ti(NH2)3⁻ holds its electron so weakly that more diffuse functions might bind it markedly more. Its own record has more doubts.", "ωB97M-V": -0.14, "PBE0-D3(BJ)": -0.21, "r²SCAN-D4": -0.15, "B2GP-PLYP-D3(BJ)": -0.22, "CCSD(T)": -0.06}, {"member": "Ti(NH2)2(NMe2)", "note": "In ωB97M-V the anion lies above the neutral and a free electron, so it's at best metastable. The methods disagree on the spin of Ti(NH2)2(NMe2)⁻: the triplet is lower in PBE0-D3(BJ) and B2GP-PLYP-D3(BJ), by up to 0.10 eV. The relaxed Ti(NH2)2(NMe2)⁻ is taken as the singlet in every method. In ωB97M-V, Ti(NH2)2(NMe2)⁻ is a mixture of spins (⟨S²⟩ is 0.36, against 0.00 for a pure singlet), and no energy is corrected for that.", "ωB97M-V": -0.08, "PBE0-D3(BJ)": -0.17, "r²SCAN-D4": -0.11, "B2GP-PLYP-D3(BJ)": -0.2, "CCSD(T)": -0.05}, {"member": "Ti(NH2)(NMe2)2", "note": "In ωB97M-V the anion lies above the neutral and a free electron, so it's at best metastable. The singlet of Ti(NH2)(NMe2)2⁻ lies too close to its triplet to be sure of its spin.", "ωB97M-V": -0.03, "PBE0-D3(BJ)": 0.01, "r²SCAN-D4": -0.05, "B2GP-PLYP-D3(BJ)": -0.08}, {"member": "Ti(NMe2)3", "note": "The singlet of Ti(NMe2)3⁻ lies too close to its triplet to be sure of its spin.", "ωB97M-V": 0.04, "PBE0-D3(BJ)": 0.08, "r²SCAN-D4": 0.01, "B2GP-PLYP-D3(BJ)": -0.04}], "agreement": {"margin": 0.05, "all methods": {"on_each_member's_sign": {"agree": 1, "disagree": 0, "too_close_to_tell": 3}, "on_each_pair's_order": {"agree": 3, "disagree": 0, "too_close_to_tell": 3}}, "PBE0-D3(BJ) against ωB97M-V": {"on_each_member's_sign": {"agree": 2, "disagree": 0, "too_close_to_tell": 2}, "on_each_pair's_order": {"agree": 4, "disagree": 0, "too_close_to_tell": 2}, "mean_difference": -0.02, "mean_absolute_difference_as_percent_of_the_mean_size": 82.8, "mean_absolute_difference_in_changes_between_members_as_percent_of_their_mean_size": 84.7}, "r²SCAN-D4 against ωB97M-V": {"on_each_member's_sign": {"agree": 2, "disagree": 0, "too_close_to_tell": 2}, "on_each_pair's_order": {"agree": 4, "disagree": 0, "too_close_to_tell": 2}, "mean_difference": -0.0225, "mean_absolute_difference_as_percent_of_the_mean_size": 31.0, "mean_absolute_difference_in_changes_between_members_as_percent_of_their_mean_size": 11.9}, "B2GP-PLYP-D3(BJ) against ωB97M-V": {"on_each_member's_sign": {"agree": 2, "disagree": 0, "too_close_to_tell": 2}, "on_each_pair's_order": {"agree": 3, "disagree": 0, "too_close_to_tell": 3}, "mean_difference": -0.0825, "mean_absolute_difference_as_percent_of_the_mean_size": 113.8, "mean_absolute_difference_in_changes_between_members_as_percent_of_their_mean_size": 35.6}, "CCSD(T) against ωB97M-V": {"on_each_member's_sign": {"agree": 1, "disagree": 0, "too_close_to_tell": 1}, "on_each_pair's_order": {"agree": 0, "disagree": 0, "too_close_to_tell": 1}, "mean_difference": 0.055, "mean_absolute_difference_as_percent_of_the_mean_size": 50.0, "mean_absolute_difference_in_changes_between_members_as_percent_of_their_mean_size": 83.3}}}, {"quantity": "the peak of the total cross section for ionisation by electrons, in Å²", "methods_and_checks": ["The binary-encounter-Bethe (BEB) model, on PySCF's Hartree–Fock orbitals with its threshold moved to DFT's ionisation energy, or on G₀W₀'s levels from ωB97X-D3(BJ). Both have core potentials beyond Ne. On 1 measured peak cross section of a transition metal's compound, BEB on Hartree–Fock's levels is off by 0.30 Å² (2.0%), but that is too few to judge."], "members": [{"member": "Ti(NH2)3", "BEB on Hartree–Fock's levels": 11.7, "BEB on G₀W₀'s levels": 13.3}, {"member": "Ti(NH2)2(NMe2)", "BEB on Hartree–Fock's levels": 16.8, "BEB on G₀W₀'s levels": 19.1}, {"member": "Ti(NH2)(NMe2)2", "BEB on Hartree–Fock's levels": 21.9, "BEB on G₀W₀'s levels": 25.1}, {"member": "Ti(NMe2)3", "BEB on Hartree–Fock's levels": 27.1, "BEB on G₀W₀'s levels": 31.2}], "agreement": {"BEB on G₀W₀'s levels against BEB on Hartree–Fock's levels": {"on_each_member's_sign": {"agree": 4, "disagree": 0}, "on_each_pair's_order": {"agree": 6, "disagree": 0}, "mean_difference": 2.8, "mean_absolute_difference_as_percent_of_the_mean_size": 14.5, "mean_absolute_difference_in_changes_between_members_as_percent_of_their_mean_size": 16.4}}}, {"quantity": "the mean static electronic polarisability, in Å³", "methods_and_checks": ["ωB97M-V without its VV10 term, in PySCF, with all electrons in x2c-TZVPPall and diffuse functions. The polarisability is the electronic part alone, from the dipole in small static fields. The check that follows covers only the members that are marked as within it. On 16 measured polarisabilities (of hydrides, halides, three metallocenes and OsO4), ωB97M-V is off by a mean of 0.31 Å³ (3.6%), which passes the limit of 6% that was set beforehand, as do its trends."], "members": [{"member": "Ti(NH2)3", "ωB97M-V": 10.2}, {"member": "Ti(NH2)2(NMe2)", "ωB97M-V": 14.2}, {"member": "Ti(NH2)(NMe2)2", "ωB97M-V": 18.3}, {"member": "Ti(NMe2)3", "ωB97M-V": 22.3}]}]}